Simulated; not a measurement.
{"formula": "Zn2O(SO4)", "space_group": "C2/m", "property": "band gap under pressure", "method": {"name": "r²SCAN, from cells of slightly less and more volume with the shape and atoms relaxed, at 0 K", "program": "dft", "known_error": "In our tests of r²SCAN on nine mostly stiff crystals without moments, the gap's dE/d ln V was on average 1.0 eV from the measured one and its dE/dP 7 meV per GPa, though a soft crystal's error per GPa can be many times that."}, "notes": ["The remaining notes are on the crystal's structure and ground state.", "The gap in r²SCAN is typically 20 to 30% too narrow, by our tests."], "caution": "Some of these results are doubtful; see the notes after them.", "values": {"gap_slope_with_pressure_meV_per_GPa": 6.4, "gap_slope_with_log_volume_eV": -0.32, "least_direct_gap_slope_with_log_volume_eV": -1.42, "hydrostatic_bulk_modulus_GPa": 49.2}, "structure": {"cell": {"a": 9.685, "b": 6.172, "c": 7.626, "beta": 119.27}, "sites": [["Zn", "4e", 0.25, 0.25, 0], ["Zn", "4i", 0.0718, 0, 0.2184], ["S", "4i", 0.3886, 0, 0.6877], ["O", "4i", 0.1539, 0, 0.0294], ["O", "4i", 0.2811, 0, 0.4711], ["O", "4i", 0.3023, 0, 0.8028], ["O", "8j", -0.006, 0.3058, 0.7433]], "relaxed_in": "r²SCAN", "starting_structure": "a calculated one from the Open Quantum Materials Database"}, "ground_state": {"method": "r²SCAN", "program": "dft", "energy_above_hull_meV_per_atom": 14, "band_gap_eV": 3.96, "magnetic_order": "none"}, "notes_on_the_results": {"notes": ["With 2% less and more volume (steps of 0.02 in ln V), and the shape and atoms relaxed, the pressure changes by +1.04 and −0.93 GPa, which is a bulk modulus of 49.2 GPa. Each 1% of volume changes a by 0.30%, b by 0.27% and c by 0.81%, and the angles too.", "The r²SCAN gap changes by +8 meV when squeezed and by −5 meV when stretched, so dE/d ln V is −0.32 eV and dE/dP is 6.4 meV per GPa.", "The least direct gap changes by +25 meV when squeezed and by −32 meV when stretched, so its dE/d ln V is −1.42 eV and its dE/dP is 28.8 meV per GPa.", "A slope of under 1 eV in the volume is within the method's error, so even its sign is unsure."]}, "run_times": {"this_property": ["r²SCAN relaxation in a fixed cell, 9 runs (16 atoms, 192 k-points): from 12 s (2 steps) to 21 s (5 steps) on 16 vCPUs (AMD EPYC), summing to 2.5 min.", "r²SCAN single point with band energies, 3 runs (16 atoms, 48 k-points, bands at 60 k-points): 7 to 8 s each on 16 vCPUs (AMD EPYC), summing to 22 s.", "Together these used 46 vCPU-minutes."]}}